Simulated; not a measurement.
{"material": "amorphous SiO₂/largely crystalline HfO₂ with an oxide layer of 50% Sc and 50% W", "family": "dipole layers between amorphous silica and largely crystalline hafnia", "design": {"dopant": "W", "codopant": "Sc", "share": 50}, "added_cations_1e14_per_cm2": {"Sc": 3.63, "W": 3.63}, "method": "Learned potentials made this structure. NEP89 quenched the two films, and PET-MAD relaxed them, and then, with every mass set to 25 u, melted the middle of the stack at 5000 K, held it at 3200 K for 4.5 ps, cooled it to 1400 K in 9 ps and then to 100 K, and relaxed it. r²SCAN at 500 eV (PAW, Γ point, dipole correction) then relaxed it for up to 12 steps, towards 0.12 eV/Å. Atoms tagged 0 stayed where the potentials put them, and those tagged 2 moved as one body. The undoped stacks' and crystalline oxides' values were calculated beforehand in the DFT code, with the same PAW files. A threshold shift is the vacuum step of a blank, which is the same stack with a layer of HfO₂, less this stack's.", "check_against_measurements": "This method missed its check: for six elements, differences between mean shifts were 0.32 V off, where 0.25 was allowed and predicting no change gives 0.44. That supports a large change's direction, and not its size. The other quantities are unchecked. Measured with Sc alone, in other stacks: −0.05 V for a whole film of its oxide, with fixed charge taken out (Adachi et al., ECS Transactions 11(4), 157, 2007). No measured shift was compared for W.", "limits": "There is no silicon channel, gate metal or fixed charge, and the layer was put at the interface by hand. The potentials have no explicit long-range electrostatics. PET-MAD's energies favour large dipoles more than r²SCAN's do, so it probably exaggerates differences between layers. The slab's free faces can set its gap. The melt's height is fixed by an assumed volume for each oxide, which the added thickness mostly repeats.", "note": "This is one small glass. Its step scatters from glass to glass by 0.6 to 1.2 V, depending on the layer, so only the mean of many is a prediction. A state's shares are as the DFT code divides it among the atoms, and another division would give other shares.", "zero_of_the_shifts": "The blank only adds HfO₂ to HfO₂, which should shift nothing, yet its vacuum step lies 0.26 ± 0.05 V from that of the stack with no layer, for an unknown cause. So the zero of these shifts is unsure by about that much, and those from the blank were mostly more negative than the measured ones. This layer's mean shift is negative from the blank and positive from the stack with no layer, so the calculation doesn't show which way it moves a threshold.", "threshold_shift_of_all_cells_V": {"mean": -0.121, "standard_error": 0.074, "cells": 128, "mean_from_the_stack_with_no_layer": 0.144}, "r2SCAN": {"vacuum_step_hafnia_less_silica_eV": -1.052, "slab_gap_eV": 2.954, "highest_filled_state_shares": {"O": 0.96, "Si": 0.0, "Hf": 0.04, "W": 0.0, "Sc": 0.0}, "lowest_empty_state_shares": {"O": 0.38, "Si": 0.0, "Hf": 0.03, "W": 0.55, "Sc": 0.04}, "threshold_shift_V": -0.947, "largest_force_left_eV_per_angstrom": 0.092, "dopants": {"Sc": {"effective_coordination_number": 4.48, "oxygen_bond_angstrom": 2.034, "share_of_its_oxygens_on_Si": 0.24, "share_of_its_oxygens_on_Hf": 0.35}, "W": {"effective_coordination_number": 4.45, "oxygen_bond_angstrom": 1.828, "share_of_its_oxygens_on_Si": 0.06, "share_of_its_oxygens_on_Hf": 0.44}}, "Si_O_Si_bridges": 46, "oxygens_on_one_Si": 4, "O_O_bonds": 0}, "HSE06_on_that_structure": {"vacuum_step_hafnia_less_silica_eV": -1.138, "slab_gap_eV": 4.041}, "structure_from_the_learned_potentials": {"cell_angstrom": [10.5, 10.5, 30.0], "elements": "O O O O Si O O Si O O O Si O O Si O O Si O O O O O O O O O O Si O Si O Si O O Si O Si O O O O Si O Si O O Si O O Si Si Si O O Si O O O O O Si Si O Si Si O Si Si Si O O O O O O O O O O O Hf Hf O Hf Hf O O O O O O O O O O O O O Hf O Hf O Hf O O O Hf O O O O Hf O O O O O Hf O Hf O Hf Hf Hf Hf Hf Hf Hf Hf O O O Hf Hf O O Hf O O O Hf O Hf O O O O O W O O O O O O O Sc O Sc O W Sc O O Sc O W W O", "tags": "10111101010011110011001101001001100010001001010101010111000000010100100111211111222121211122212122222212121112221111221211211111212212222222111211111111111111111111111111", "positions_angstrom": [[1.046, 1.672, 10.293], [8.316, 8.392, 5.647], [3.978, 3.749, 11.961], [0.646, 10.422, 12.424], [1.035, 1.421, 11.912], [8.616, 4.49, 12.567], [6.318, 6.711, 5.468], [4.018, 2.16, 11.826], [1.421, 1.264, 5.722], [6.341, 0.212, 10.683], [6.534, 1.057, 6.147], [5.37, 5.598, 6.16], [4.023, 9.564, 10.359], [4.245, 5.27, 9.898], [8.884, 7.526, 11.079], [7.786, 2.173, 11.607], [9.181, 1.003, 5.788], [1.27, 0.757, 9.019], [7.413, 0.177, 13.261], [5.329, 1.608, 12.703], [0.269, 9.429, 5.923], [5.67, 9.144, 5.955], [7.765, 6.992, 12.112], [3.088, 7.476, 9.158], [2.613, 5.385, 7.763], [6.3, 4.906, 11.411], [7.86, 4.992, 8.324], [8.038, 2.604, 7.505], [4.682, 5.126, 11.449], [3.978, 0.631, 5.923], [2.709, 4.539, 6.379], [9.328, 6.288, 10.141], [2.667, 8.717, 10.114], [3.137, 3.019, 6.676], [5.168, 0.045, 8.22], [8.206, 8.943, 8.547], [1.479, 9.698, 9.558], [0.126, 0.5, 6.306], [1.202, 4.577, 5.787], [2.591, 0.856, 8.092], [2.586, 1.612, 12.375], [9.595, 8.329, 7.968], [6.825, 8.054, 6.23], [4.278, 6.285, 12.488], [2.78, 1.459, 6.591], [4.266, 1.666, 10.288], [8.992, 4.563, 5.985], [7.317, 5.485, 12.544], [10.44, 6.802, 5.994], [7.719, 0.937, 16.111], [10.389, 5.257, 6.467], [0.922, 8.805, 12.539], [3.793, 6.082, 8.604], [10.061, 8.095, 12.036], [9.394, 3.682, 10.167], [6.76, 1.006, 12.047], [3.939, 5.173, 5.491], [8.042, 10.459, 7.982], [7.034, 8.044, 7.858], [0.086, 0.824, 7.918], [4.993, 6.322, 7.56], [9.786, 8.22, 6.353], [7.77, 4.099, 6.975], [8.296, 8.736, 10.146], [9.235, 4.966, 9.194], [4.957, 0.249, 9.816], [6.305, 4.276, 6.316], [5.329, 0.082, 6.597], [9.041, 3.192, 11.683], [7.97, 1.132, 6.87], [10.423, 5.112, 8.102], [2.138, 8.29, 11.604], [9.534, 1.955, 18.973], [9.538, 6.872, 20.777], [5.797, 7.013, 24.478], [10.454, 10.189, 15.447], [1.488, 10.33, 17.503], [10.318, 2.41, 12.361], [7.055, 7.236, 20.392], [4.461, 5.109, 18.881], [8.559, 1.761, 22.715], [1.839, 8.758, 24.104], [4.426, 0.009, 23.005], [9.28, 3.592, 20.931], [9.673, 3.511, 23.004], [8.063, 5.296, 20.219], [5.838, 5.256, 22.522], [4.206, 7.165, 20.914], [1.493, 2.153, 19.329], [0.393, 8.743, 19.566], [8.239, 7.007, 24.53], [2.987, 0.009, 24.528], [3.31, 5.26, 22.716], [7.012, 9.977, 20.156], [0.546, 7.011, 24.476], [3.893, 3.469, 20.841], [5.797, 3.509, 24.479], [0.589, 8.757, 22.519], [2.987, 3.509, 24.532], [1.839, 5.259, 24.104], [8.238, 0.008, 24.528], [7.091, 8.758, 24.105], [1.215, 8.419, 14.121], [1.84, 1.757, 24.104], [4.145, 1.677, 18.779], [0.588, 5.26, 22.518], [3.054, 9.249, 15.88], [2.448, 8.756, 20.657], [9.624, 5.086, 18.878], [3.31, 1.76, 22.715], [8.561, 8.758, 22.715], [8.559, 5.26, 22.714], [0.328, 6.717, 19.04], [8.969, 9.95, 18.365], [8.684, 7.371, 18.305], [4.244, 10.322, 20.956], [8.238, 3.51, 24.532], [5.837, 1.751, 22.522], [5.512, 3.414, 18.985], [0.587, 1.75, 22.52], [7.116, 0.123, 17.877], [9.419, 0.112, 20.871], [7.09, 1.757, 24.106], [8.664, 8.707, 20.071], [5.549, 8.608, 20.177], [3.184, 5.368, 20.282], [3.099, 1.594, 20.444], [0.312, 3.498, 18.39], [4.424, 3.51, 23.008], [8.192, 1.955, 20.51], [2.987, 7.008, 24.529], [5.838, 8.757, 22.522], [1.714, 0.094, 20.618], [9.676, 0.01, 23.003], [7.09, 5.259, 24.106], [3.31, 8.759, 22.715], [0.547, 3.511, 24.474], [4.425, 7.011, 23.005], [5.797, 0.01, 24.478], [0.546, 0.009, 24.476], [1.777, 6.894, 20.47], [0.262, 0.321, 19.155], [1.619, 5.004, 18.985], [9.676, 7.01, 23.003], [3.69, 8.926, 18.997], [6.895, 1.75, 18.948], [0.836, 7.645, 17.017], [6.383, 8.588, 18.134], [1.483, 3.408, 16.732], [1.272, 9.042, 15.972], [5.369, 0.301, 16.732], [3.586, 5.145, 15.369], [5.767, 6.935, 16.216], [7.119, 4.794, 18.339], [1.67, 3.675, 13.963], [3.798, 2.226, 15.25], [7.294, 3.317, 14.959], [8.581, 10.354, 14.796], [8.145, 5.846, 16.166], [4.83, 6.36, 14.374], [7.911, 8.669, 15.805], [7.663, 4.101, 16.525], [5.84, 1.815, 15.433], [6.527, 5.628, 13.931], [6.822, 3.649, 20.551], [3.632, 10.376, 17.576], [9.208, 3.369, 16.886], [7.335, 7.44, 16.918], [2.643, 3.615, 15.354], [5.939, 3.193, 16.944]]}, "structure_after_r2SCAN": {"cell_angstrom": [10.5, 10.5, 30.0], "elements": "O O O O Si O O Si O O O Si O O Si O O Si O O O O O O O O O O Si O Si O Si O O Si O Si O O O O Si O Si O O Si O O Si Si Si O O Si O O O O O Si Si O Si Si O Si Si Si O O O O O O O O O O O Hf Hf O Hf Hf O O O O O O O O O O O O O Hf O Hf O Hf O O O Hf O O O O Hf O O O O O Hf O Hf O Hf Hf Hf Hf Hf Hf Hf Hf O O O Hf Hf O O Hf O O O Hf O Hf O O O O O W O O O O O O O Sc O Sc O W Sc O O Sc O W W O", "tags": "10111101010011110011001101001001100010001001010101010111000000010100100111211111222121211122212122222212121112221111221211211111212212222222111211111111111111111111111111", "positions_angstrom": [[1.057, 1.694, 10.273], [8.316, 8.392, 5.647], [4.005, 3.76, 11.96], [0.638, 10.384, 12.294], [1.027, 1.409, 11.879], [8.66, 4.529, 12.485], [6.318, 6.711, 5.468], [4.003, 2.174, 11.81], [1.421, 1.264, 5.722], [6.328, 0.236, 10.59], [6.534, 1.057, 6.147], [5.37, 5.598, 6.16], [3.981, 9.597, 10.358], [4.233, 5.228, 9.865], [8.809, 7.509, 11.074], [7.749, 2.25, 11.477], [9.181, 1.003, 5.788], [1.27, 0.757, 9.019], [7.46, 0.204, 13.077], [5.355, 1.619, 12.638], [0.269, 9.429, 5.923], [5.67, 9.144, 5.955], [7.695, 6.972, 12.12], [3.124, 7.498, 9.104], [2.613, 5.385, 7.763], [6.317, 4.864, 11.352], [7.86, 4.992, 8.324], [8.038, 2.604, 7.505], [4.706, 5.12, 11.4], [3.978, 0.631, 5.923], [2.709, 4.539, 6.379], [9.276, 6.283, 10.139], [2.661, 8.715, 10.055], [3.137, 3.019, 6.676], [5.168, 0.045, 8.22], [8.206, 8.943, 8.547], [1.463, 9.695, 9.521], [0.126, 0.5, 6.306], [1.202, 4.577, 5.787], [2.591, 0.856, 8.092], [2.574, 1.607, 12.356], [9.595, 8.329, 7.968], [6.825, 8.054, 6.23], [4.358, 6.344, 12.367], [2.78, 1.459, 6.591], [4.236, 1.688, 10.268], [8.992, 4.563, 5.985], [7.299, 5.437, 12.513], [10.44, 6.802, 5.994], [7.919, 1.115, 15.74], [10.389, 5.257, 6.467], [0.897, 8.76, 12.41], [3.793, 6.082, 8.604], [9.999, 8.088, 11.992], [9.461, 3.676, 10.136], [6.777, 1.042, 11.917], [3.939, 5.173, 5.491], [8.042, 10.459, 7.982], [7.034, 8.044, 7.858], [0.086, 0.824, 7.918], [4.993, 6.322, 7.56], [9.786, 8.22, 6.353], [7.77, 4.099, 6.975], [8.242, 8.726, 10.143], [9.235, 4.966, 9.194], [4.916, 0.27, 9.791], [6.305, 4.276, 6.316], [5.329, 0.082, 6.597], [9.048, 3.2, 11.636], [7.97, 1.132, 6.87], [10.423, 5.112, 8.102], [2.091, 8.208, 11.485], [9.594, 2.078, 18.47], [9.676, 7.049, 20.323], [5.956, 7.192, 23.976], [10.712, 10.414, 15.104], [1.684, 10.474, 17.157], [10.263, 2.338, 12.351], [7.197, 7.409, 19.926], [4.553, 5.286, 18.36], [8.719, 1.94, 22.214], [1.999, 8.937, 23.603], [4.585, 0.189, 22.503], [9.441, 3.746, 20.406], [9.833, 3.691, 22.503], [8.17, 5.52, 19.706], [5.997, 5.435, 22.02], [4.375, 7.344, 20.417], [1.563, 2.339, 18.954], [0.547, 8.921, 19.157], [8.398, 7.187, 24.029], [3.146, 0.188, 24.027], [3.47, 5.439, 22.215], [7.178, 10.184, 19.729], [0.706, 7.19, 23.975], [4.07, 3.647, 20.342], [5.956, 3.688, 23.978], [0.749, 8.937, 22.018], [3.147, 3.688, 24.031], [1.998, 5.438, 23.603], [8.398, 0.188, 24.027], [7.251, 8.937, 23.604], [1.237, 8.368, 13.949], [1.999, 1.936, 23.603], [4.22, 1.872, 18.259], [0.747, 5.439, 22.016], [3.198, 9.371, 15.463], [2.605, 8.939, 20.171], [9.725, 5.302, 18.409], [3.47, 1.94, 22.214], [8.721, 8.938, 22.214], [8.718, 5.439, 22.213], [0.486, 6.883, 18.62], [9.136, 10.096, 17.927], [8.84, 7.546, 17.888], [4.408, 10.517, 20.456], [8.398, 3.69, 24.03], [5.997, 1.93, 22.021], [5.643, 3.619, 18.451], [0.746, 1.929, 22.019], [7.284, 0.28, 17.443], [9.572, 0.306, 20.408], [7.25, 1.936, 23.605], [8.821, 8.896, 19.637], [5.704, 8.799, 19.693], [3.327, 5.542, 19.8], [3.23, 1.788, 19.958], [0.332, 3.663, 18.031], [4.584, 3.69, 22.507], [8.275, 2.135, 20.03], [3.147, 7.188, 24.028], [5.998, 8.936, 22.02], [1.88, 0.272, 20.179], [9.835, 0.189, 22.502], [7.25, 5.438, 23.605], [3.47, 8.938, 22.213], [0.706, 3.69, 23.972], [4.585, 7.19, 22.504], [5.957, 0.189, 23.976], [0.706, 0.189, 23.975], [1.951, 7.073, 20.015], [0.401, 0.502, 18.744], [1.718, 5.133, 18.595], [9.835, 7.189, 22.501], [3.863, 9.104, 18.514], [6.956, 1.92, 18.481], [1.016, 7.772, 16.72], [6.59, 8.781, 17.714], [1.482, 3.46, 16.366], [1.431, 9.187, 15.682], [5.544, 0.435, 16.268], [3.538, 5.335, 15.219], [5.923, 7.217, 15.832], [7.206, 5.039, 17.775], [1.727, 3.895, 13.623], [3.873, 2.432, 14.893], [7.526, 3.26, 14.487], [8.832, 10.56, 14.472], [8.344, 6.081, 15.644], [4.842, 6.492, 14.269], [8.172, 8.85, 15.414], [7.724, 4.314, 15.93], [5.96, 1.903, 14.968], [6.479, 5.467, 13.909], [6.965, 3.868, 20.014], [3.802, 10.564, 17.124], [9.229, 3.636, 16.476], [7.561, 7.598, 16.484], [2.667, 3.769, 15.04], [6.048, 3.399, 16.398]]}, "run_times": ["melt and quench of 2 cells with the learned potential PET-MAD, 64 runs (170 atoms): 4,254 to 5,451 s each on 4 vCPUs (AMD EPYC).", "r²SCAN relaxation, 128 runs (170 atoms): 150 to 1,060 s each on 16 vCPUs (AMD EPYC, Intel Xeon).", "HSE06 single point, 4 runs (170 atoms): 448 to 1,343 s each on 16 vCPUs (AMD EPYC, Intel Xeon)."]}